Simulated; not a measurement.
{"formula": "YTaSi", "space_group": "I4/mmm", "property": "a calculation that gave no result", "of": {"calculation": "magnetocrystalline anisotropy", "settings": {"functional": "r2SCAN", "self-consistent": false}}, "method": {"name": "magnetocrystalline anisotropy, for the crystal as relaxed in r²SCAN", "program": "dft"}, "notes": ["The remaining notes are on the crystal's structure and ground state.", "r²SCAN can give a metal moments that are too large, or that the real one lacks, and can choose the wrong order."], "structure": {"cell": {"a": 3.982, "c": 15.672}, "sites": [["Y", "4e", 0, 0, 0.1756], ["Ta", "4c", 0, 0.5, 0], ["Si", "4e", 0, 0, 0.38]], "relaxed_in": "r²SCAN", "starting_structure": "a calculated one from the Alexandria database"}, "ground_state": {"method": "r²SCAN", "program": "dft", "energy_above_hull_meV_per_atom": 40, "magnetic_order": "antiferromagnetic"}, "notes_on_the_results": {"notes": ["The anisotropy is not settled, since the spins' response to spin–orbit coupling could not be solved.", "The remaining notes are on the crystal's structure and ground state.", "The crystal lies 40 meV per atom above another structure of this formula, one from OQMD in space group P4/nmm."]}, "run_times": {"this_calculation": ["r²SCAN single point with force-theorem magnetic anisotropy, stopped by an error (12 atoms, 200 k-points, spin-polarised): 18 s on 16 vCPUs (AMD EPYC)."]}}